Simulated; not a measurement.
{"material": "amorphous SiO₂/largely crystalline HfO₂ with an oxide layer of 75% Mg and 25% Ge", "family": "dipole layers between amorphous silica and largely crystalline hafnia", "design": {"dopant": "Ge", "codopant": "Mg", "share": 75}, "added_cations_1e14_per_cm2": {"Ge": 1.81, "Mg": 5.44}, "method": "Learned potentials made this structure. NEP89 quenched the two films, and PET-MAD relaxed them, and then, with every mass set to 25 u, melted the middle of the stack at 5000 K, held it at 3200 K for 4.5 ps, cooled it to 1400 K in 9 ps and then to 100 K, and relaxed it. r²SCAN at 500 eV (PAW, Γ point, dipole correction) then relaxed it for up to 12 steps, towards 0.12 eV/Å. Atoms tagged 0 stayed where the potentials put them, and those tagged 2 moved as one body. The undoped stacks' and crystalline oxides' values were calculated beforehand in the DFT code, with the same PAW files. A threshold shift is the vacuum step of a blank, which is the same stack with a layer of HfO₂, less this stack's.", "check_against_measurements": "This method missed its check: for six elements, differences between mean shifts were 0.32 V off, where 0.25 was allowed and predicting no change gives 0.44. That supports a large change's direction, and not its size. The other quantities are unchecked. No measured shift was compared for Ge.", "limits": "There is no silicon channel, gate metal or fixed charge, and the layer was put at the interface by hand. The potentials have no explicit long-range electrostatics. PET-MAD's energies favour large dipoles more than r²SCAN's do, so it probably exaggerates differences between layers. The slab's free faces can set its gap. The melt's height is fixed by an assumed volume for each oxide, which the added thickness mostly repeats.", "note": "This is one small glass. Its step scatters from glass to glass by 0.6 to 1.2 V, depending on the layer, so only the mean of many is a prediction. A state's shares are as the DFT code divides it among the atoms, and another division would give other shares.", "zero_of_the_shifts": "The blank only adds HfO₂ to HfO₂, which should shift nothing, yet its vacuum step lies 0.26 ± 0.05 V from that of the stack with no layer, for an unknown cause. So the zero of these shifts is unsure by about that much, and those from the blank were mostly more negative than the measured ones.", "threshold_shift_of_all_cells_V": {"mean": -0.305, "standard_error": 0.086, "cells": 127, "mean_from_the_stack_with_no_layer": -0.042}, "r2SCAN": {"vacuum_step_hafnia_less_silica_eV": -2.897, "slab_gap_eV": 2.764, "highest_filled_state_shares": {"O": 0.95, "Si": 0.04, "Hf": 0.0, "Ge": 0.0, "Mg": 0.01}, "lowest_empty_state_shares": {"O": 0.45, "Si": 0.0, "Hf": 0.51, "Ge": 0.02, "Mg": 0.01}, "threshold_shift_V": 1.795, "largest_force_left_eV_per_angstrom": 0.085, "dopants": {"Ge": {"effective_coordination_number": 4.0, "oxygen_bond_angstrom": 1.767, "share_of_its_oxygens_on_Si": 0.12, "share_of_its_oxygens_on_Hf": 0.88}, "Mg": {"effective_coordination_number": 4.26, "oxygen_bond_angstrom": 2.024, "share_of_its_oxygens_on_Si": 0.35, "share_of_its_oxygens_on_Hf": 0.7}}, "Si_O_Si_bridges": 43, "oxygens_on_one_Si": 10, "O_O_bonds": 0}, "structure_from_the_learned_potentials": {"cell_angstrom": [10.5, 10.5, 28.0], "elements": "O Si O Si O O Si Si O Si O Si O O O O Si O O O O Si Si O O O Si O O O O O Si O O O O Si O O O O Si O O Si Si Si O O O Si O O Si O O O O O O Si Si O O O O O Si Si Si Si O O O O O Hf O Hf O Hf O O O O Hf O O O Hf O O O Hf Hf O O O O O Hf O O O Hf O O O O O Hf Hf Hf Hf Hf Hf O O Hf O O O O Hf Hf O Hf O O Hf O Hf O O O O Hf Hf Hf O O O O O Ge Ge O O O Mg O O Mg O O Mg Mg Mg O Mg O", "tags": "110001111000001110101000011001101010100010010100000011001001111111111100121211121111221212211211111221221222122112122122212212122222111122121211111111111111111111", "positions_angstrom": [[1.927, 8.997, 12.914], [6.616, 2.642, 11.103], [5.775, 4.204, 5.44], [0.482, 7.724, 6.084], [7.397, 4.171, 7.45], [2.768, 3.602, 9.84], [6.592, 10.078, 11.706], [4.399, 7.992, 11.588], [4.042, 4.881, 13.869], [7.151, 4.893, 6.003], [1.87, 5.605, 8.319], [2.647, 4.184, 8.329], [4.549, 8.046, 6.342], [10.038, 4.964, 7.315], [6.788, 2.513, 9.512], [7.191, 5.291, 10.416], [6.489, 6.554, 9.694], [0.224, 9.252, 5.539], [7.725, 7.561, 9.397], [6.677, 8.81, 7.454], [6.186, 1.18, 11.745], [1.114, 0.074, 5.992], [10.056, 5.0, 5.684], [2.691, 8.866, 8.245], [0.391, 0.531, 7.36], [0.933, 4.141, 11.611], [2.045, 3.067, 11.189], [0.072, 7.45, 7.659], [1.223, 1.496, 5.211], [10.22, 5.767, 9.802], [9.903, 0.126, 12.058], [8.544, 4.627, 5.179], [2.636, 9.485, 9.753], [0.797, 4.043, 5.203], [3.19, 2.815, 12.356], [3.434, 2.932, 5.495], [7.065, 9.876, 10.153], [5.918, 7.465, 6.973], [4.088, 4.281, 7.594], [10.306, 6.548, 5.201], [10.152, 7.895, 13.598], [8.363, 1.619, 7.545], [0.286, 5.98, 8.34], [1.389, 1.621, 11.163], [2.669, 10.062, 6.045], [7.778, 4.904, 11.932], [9.507, 0.617, 8.167], [7.537, 9.067, 8.8], [5.611, 6.534, 8.265], [2.092, 7.518, 6.032], [8.942, 9.605, 8.272], [4.738, 3.371, 6.398], [9.046, 5.625, 15.47], [9.82, 1.18, 9.642], [7.131, 2.637, 7.935], [1.788, 3.089, 7.457], [7.944, 3.266, 11.768], [5.706, 2.26, 7.168], [6.842, 6.506, 6.036], [6.912, 5.3, 13.186], [3.519, 0.253, 10.111], [0.259, 0.5, 10.798], [1.176, 7.564, 13.103], [5.521, 7.13, 10.846], [1.143, 6.694, 11.776], [3.154, 8.188, 10.622], [5.088, 9.462, 11.907], [1.062, 9.748, 10.12], [4.516, 3.619, 13.005], [0.141, 5.509, 11.328], [1.808, 2.898, 5.82], [3.081, 8.616, 6.679], [0.169, 0.344, 17.381], [1.979, 9.097, 22.817], [5.832, 7.114, 15.188], [5.479, 9.095, 22.812], [3.751, 5.586, 16.937], [0.128, 6.766, 18.74], [0.509, 5.732, 17.042], [3.73, 2.698, 22.379], [5.375, 2.848, 19.031], [1.976, 9.728, 17.197], [5.388, 0.191, 18.946], [3.613, 8.593, 18.099], [3.732, 4.167, 20.988], [7.231, 4.166, 20.997], [5.336, 4.194, 17.527], [1.988, 6.654, 22.761], [1.972, 5.711, 19.108], [0.229, 4.17, 21.0], [7.228, 2.693, 22.383], [5.545, 10.025, 16.008], [0.536, 8.225, 17.31], [8.978, 6.653, 22.768], [2.0, 4.319, 17.495], [0.08, 1.859, 18.658], [6.298, 8.164, 17.98], [0.404, 3.188, 17.083], [1.991, 2.934, 19.006], [1.983, 3.846, 22.808], [7.233, 1.441, 20.797], [3.952, 6.648, 14.831], [3.737, 6.695, 20.802], [0.221, 1.444, 20.802], [3.215, 8.539, 15.566], [5.482, 5.284, 21.285], [0.227, 9.416, 21.003], [7.232, 6.694, 20.806], [7.074, 5.197, 17.11], [3.728, 9.415, 20.996], [8.977, 3.844, 22.816], [10.256, 7.102, 15.501], [3.598, 1.712, 18.741], [3.73, 7.946, 22.389], [9.083, 9.609, 17.498], [0.229, 7.949, 22.396], [8.979, 5.285, 21.292], [3.763, 0.454, 13.956], [5.48, 1.401, 22.749], [7.229, 7.946, 22.393], [3.728, 1.44, 20.797], [8.953, 0.353, 19.241], [7.231, 9.413, 20.998], [5.48, 6.651, 22.762], [4.803, 1.454, 15.612], [0.228, 2.697, 22.387], [5.469, 5.608, 19.124], [5.48, 0.029, 21.279], [0.231, 6.696, 20.811], [8.977, 9.097, 22.821], [1.978, 0.033, 21.285], [5.476, 3.843, 22.809], [7.266, 6.599, 18.659], [8.89, 7.951, 18.676], [3.648, 3.033, 16.927], [9.075, 5.478, 19.056], [1.977, 1.405, 22.753], [8.977, 0.033, 21.286], [7.193, 1.6, 18.546], [1.982, 5.286, 21.286], [2.041, 0.273, 19.116], [8.975, 1.402, 22.76], [9.271, 5.523, 12.147], [6.22, 2.462, 16.712], [4.001, 7.422, 13.026], [2.634, 9.697, 14.353], [5.126, 9.424, 17.657], [7.629, 0.31, 17.119], [5.386, 3.598, 11.614], [1.604, 6.725, 14.471], [3.777, 6.728, 18.758], [7.36, 9.592, 13.062], [3.524, 0.576, 17.023], [9.21, 4.367, 17.118], [5.19, 2.617, 14.085], [1.314, 10.235, 15.335], [3.971, 0.792, 11.896], [6.765, 8.831, 14.939], [9.287, 9.603, 13.44], [8.757, 2.818, 18.41], [7.18, 5.712, 14.992], [8.755, 8.639, 15.665]]}, "structure_after_r2SCAN": {"cell_angstrom": [10.5, 10.5, 28.0], "elements": "O Si O Si O O Si Si O Si O Si O O O O Si O O O O Si Si O O O Si O O O O O Si O O O O Si O O O O Si O O Si Si Si O O O Si O O Si O O O O O O Si Si O O O O O Si Si Si Si O O O O O Hf O Hf O Hf O O O O Hf O O O Hf O O O Hf Hf O O O O O Hf O O O Hf O O O O O Hf Hf Hf Hf Hf Hf O O Hf O O O O Hf Hf O Hf O O Hf O Hf O O O O Hf Hf Hf O O O O O Ge Ge O O O Mg O O Mg O O Mg Mg Mg O Mg O", "tags": "110001111000001110101000011001101010100010010100000011001001111111111100121211121111221212211211111221221222122112122122212212122222111122121211111111111111111111", "positions_angstrom": [[1.824, 9.075, 12.762], [6.529, 2.705, 11.07], [5.775, 4.204, 5.44], [0.482, 7.724, 6.084], [7.397, 4.171, 7.45], [2.729, 3.63, 9.849], [6.483, 10.153, 11.616], [4.34, 8.029, 11.516], [4.011, 4.978, 13.86], [7.151, 4.893, 6.003], [1.87, 5.605, 8.319], [2.647, 4.184, 8.329], [4.549, 8.046, 6.342], [10.038, 4.964, 7.315], [6.794, 2.541, 9.506], [7.164, 5.294, 10.379], [6.464, 6.572, 9.69], [0.224, 9.252, 5.539], [7.706, 7.587, 9.445], [6.677, 8.81, 7.454], [6.039, 1.243, 11.667], [1.114, 0.074, 5.992], [10.056, 5.0, 5.684], [2.691, 8.866, 8.245], [0.391, 0.531, 7.36], [0.823, 4.142, 11.598], [1.982, 3.122, 11.184], [0.072, 7.45, 7.659], [1.223, 1.496, 5.211], [10.146, 5.743, 9.77], [9.885, 0.225, 12.054], [8.544, 4.627, 5.179], [2.597, 9.518, 9.712], [0.797, 4.043, 5.203], [3.122, 2.96, 12.358], [3.434, 2.932, 5.495], [7.003, 9.932, 10.095], [5.918, 7.465, 6.973], [4.088, 4.281, 7.594], [10.306, 6.548, 5.201], [10.041, 7.999, 13.428], [8.363, 1.619, 7.545], [0.286, 5.98, 8.34], [1.428, 1.627, 11.185], [2.669, 10.062, 6.045], [7.704, 4.934, 11.905], [9.507, 0.617, 8.167], [7.537, 9.067, 8.8], [5.611, 6.534, 8.265], [2.092, 7.518, 6.032], [8.942, 9.605, 8.272], [4.738, 3.371, 6.398], [8.829, 5.84, 15.352], [9.832, 1.225, 9.626], [7.131, 2.637, 7.935], [1.788, 3.089, 7.457], [7.833, 3.289, 11.815], [5.706, 2.26, 7.168], [6.842, 6.506, 6.036], [6.771, 5.378, 13.094], [3.503, 0.278, 10.022], [0.253, 0.545, 10.789], [1.071, 7.65, 12.969], [5.485, 7.146, 10.839], [1.059, 6.71, 11.696], [3.093, 8.202, 10.564], [5.0, 9.505, 11.854], [1.032, 9.786, 10.105], [4.475, 3.751, 12.928], [0.049, 5.514, 11.297], [1.808, 2.898, 5.82], [3.081, 8.616, 6.679], [-0.041, 0.516, 17.159], [1.744, 9.278, 22.612], [5.659, 7.292, 15.095], [5.244, 9.276, 22.608], [3.53, 5.747, 16.776], [-0.098, 6.908, 18.538], [0.309, 5.883, 16.86], [3.495, 2.879, 22.174], [5.125, 3.029, 18.874], [1.764, 9.886, 16.991], [5.171, 0.357, 18.758], [3.385, 8.756, 17.949], [3.497, 4.348, 20.783], [6.996, 4.347, 20.792], [5.11, 4.344, 17.357], [1.753, 6.835, 22.557], [1.742, 5.856, 18.923], [-0.006, 4.351, 20.796], [6.994, 2.874, 22.179], [5.346, 10.166, 15.836], [0.343, 8.382, 17.14], [8.744, 6.834, 22.564], [1.774, 4.463, 17.294], [-0.129, 2.01, 18.451], [6.072, 8.334, 17.825], [0.181, 3.338, 16.89], [1.773, 3.102, 18.811], [1.748, 4.027, 22.604], [6.998, 1.622, 20.593], [3.786, 6.778, 14.746], [3.503, 6.876, 20.598], [-0.013, 1.625, 20.598], [3.026, 8.704, 15.426], [5.247, 5.466, 21.08], [-0.008, 9.597, 20.798], [6.997, 6.875, 20.602], [6.843, 5.332, 16.933], [3.493, 9.596, 20.792], [8.742, 4.026, 22.612], [10.091, 7.261, 15.329], [3.377, 1.88, 18.543], [3.496, 8.128, 22.185], [8.884, 9.778, 17.293], [-0.006, 8.13, 22.192], [8.744, 5.467, 21.088], [3.601, 0.599, 13.81], [5.246, 1.583, 22.544], [6.995, 8.127, 22.188], [3.493, 1.622, 20.592], [8.745, 0.504, 19.039], [6.997, 9.594, 20.794], [5.246, 6.832, 22.558], [4.635, 1.583, 15.439], [-0.007, 2.879, 22.182], [5.239, 5.772, 18.932], [5.245, 0.21, 21.075], [-0.004, 6.877, 20.606], [8.742, 9.278, 22.616], [1.743, 0.214, 21.081], [5.242, 4.024, 22.605], [7.036, 6.759, 18.454], [8.668, 8.087, 18.427], [3.434, 3.179, 16.732], [8.843, 5.635, 18.866], [1.743, 1.587, 22.549], [8.743, 0.214, 21.082], [6.978, 1.756, 18.34], [1.748, 5.467, 21.082], [1.792, 0.455, 18.918], [8.741, 1.584, 22.555], [9.196, 5.537, 12.148], [6.012, 2.601, 16.592], [3.87, 7.474, 12.935], [2.467, 9.839, 14.182], [4.89, 9.579, 17.473], [7.428, 0.466, 16.916], [5.292, 3.687, 11.505], [1.474, 6.837, 14.364], [3.538, 6.888, 18.563], [7.266, 9.706, 12.969], [3.333, 0.714, 16.851], [8.988, 4.508, 16.926], [5.18, 2.717, 13.956], [1.125, 10.39, 15.131], [3.872, 0.904, 11.78], [6.594, 8.994, 14.767], [9.171, 9.726, 13.4], [8.54, 2.972, 18.227], [6.972, 5.87, 14.87], [8.619, 8.844, 15.443]]}, "run_times": ["melt and quench of 2 cells with the learned potential PET-MAD, 64 runs (162 atoms): 1,965 to 5,062 s each on 4 vCPUs (AMD EPYC, Intel Xeon).", "r²SCAN relaxation, 128 runs (162 atoms): 95 to 1,274 s each on 16 vCPUs (AMD EPYC, Intel Xeon).", "HSE06 single point, 3 runs (162 atoms): 422 to 584 s each on 16 vCPUs (AMD EPYC)."]}